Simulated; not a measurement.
{"material": "amorphous SrTiO₃ on GaN", "family": "amorphous insulators on GaN and silicon carbide", "design": {"channel": "GaN", "host": "Ti", "guest": "Sr", "share": 0.5, "nitrogen": 0}, "what": "one periodic stack of amorphous SrTiO₃ and GaN(0001), with two interfaces", "formula": "Ga120Sr22Ti22H18N120O75", "method": "Quenched from the melt with the learned potential PET-MAD, and partly relaxed in r²SCAN with the channel's inner planes held. The barriers use this stack's line-up, HSE06 edges for the channel, and dielectric-dependent PBE0 edges for the vibrating glass. The channel is two mirrored halves, whose backs are capped with hydrogen and face each other across a gap.", "check_against_measurements": {"summary": "Barriers for holes were compared with 18 photoemission values from three groups, mostly of simple oxides on GaN. A change of insulator within one group's values was 0.63 eV off, against 1.03 eV for predicting no change, but among the metal oxides alone it was hardly better than predicting no change. Barriers for electrons failed the same check (1.6 eV off, no better than no change), and oxynitrides, the interface's own dipole and the other properties are unchecked.", "properties": {"barrier for holes": {"bar": "missed, with an error in a change of 0.63 eV, where 0.5 was allowed and predicting no change gives 1.03", "least_change_taken_as_resolved": "0.65 eV"}}, "failed": {"barrier for electrons": "an error in a change of 1.63 eV, against a bar of 0.50 and 1.60 for predicting no change"}}, "known_limit": "Against 12 measured cases on GaN and SiC, ten of this method's conduction edges were within about 0.8 eV, as often high as low. MgO's was about 3 eV too low, and that of an oxide of Al and Ti 1.5 eV too high. So a change in the barrier for electrons between insulators was no better than predicting none.", "caveats": ["By our own rule, a cell is partly crystallised if its cations' strongest Bragg peak is over half a perfect crystal's. Glassy ones have 0.15 to 0.4 of it, and some lie between.", "The hybrid's gaps of these glasses can miss those of real films by about 2 eV either way. Silica's is 9.9 eV against a measured 8.9 (Afanas'ev and Stesmans, 2000), and MgO's barriers on GaN are 2.3 eV for holes and 0.1 for electrons, against a measured 1.2 and 2.8 (Supardan and colleagues, 2019)."], "against_photoemission": "This very pair wasn't compared. In the check's TiO₂ on GaN, the insulator's conduction edge over the channel's valence edge is 0.53 eV above one group's measured value, and the barrier for holes is 0.34 eV above one group's measured value. This design may miss by another amount.", "quench_ps": 13.8, "partly_crystallised": false, "strongest_bragg_peak_of_the_cations": 0.164, "barriers_ev": {"electrons": 1.617, "holes": 0.976}, "r2scan_gap_at_one_k_point_ev": 2.382, "largest_force_left_ev_angstrom": 0.545, "structure_from_learned_potential": {"lattice_angstrom": [[9.567, 5.524, 0.0], [-9.567, 5.524, 0.0], [0.0, 0.0, 49.048]], "sites_fractional": [["Ga", 0.0001, 0.5037, 0.5704], ["Ga", 0.1632, 0.834, 0.5721], ["Ga", 0.9979, 0.9994, 0.573], ["Ga", 0.1662, 0.3323, 0.5718], ["Ga", 0.3328, 0.669, 0.5731], ["Ga", 0.3347, 0.1706, 0.5757], ["Ga", 0.5023, 0.5033, 0.571], ["Ga", 0.6648, 0.8341, 0.5725], ["Ga", 0.4957, 0.9993, 0.5706], ["Ga", 0.6673, 0.3394, 0.5722], ["Ga", 0.8312, 0.671, 0.5678], ["Ga", 0.8305, 0.1683, 0.5738], ["N", 0.1684, 0.6706, 0.5591], ["N", 0.3289, 0.0018, 0.5598], ["N", 0.1656, 0.1654, 0.5602], ["N", 0.3323, 0.5014, 0.5599], ["N", 0.4986, 0.8333, 0.5585], ["N", 0.499, 0.3343, 0.5591], ["N", 0.664, 0.6711, 0.5573], ["N", 0.8323, 0.0022, 0.5604], ["N", 0.665, 0.1698, 0.56], ["N", 0.8335, 0.5028, 0.5582], ["N", 0.0006, 0.8373, 0.5579], ["N", 0.9989, 0.3335, 0.559], ["Ga", 0.1676, 0.6677, 0.5191], ["Ga", 0.3324, 0.0008, 0.5196], ["Ga", 0.1671, 0.1662, 0.5199], ["Ga", 0.3331, 0.5004, 0.5194], ["Ga", 0.4998, 0.8328, 0.5191], ["Ga", 0.4993, 0.3327, 0.5194], ["Ga", 0.6655, 0.6675, 0.5182], ["Ga", 0.8333, 0.0003, 0.5198], ["Ga", 0.667, 0.1674, 0.5195], ["Ga", 0.8331, 0.4995, 0.5184], ["Ga", 0.0011, 0.8348, 0.5185], ["Ga", 0.9998, 0.3327, 0.5192], ["N", 0.0, 0.5, 0.506], ["N", 0.1667, 0.8333, 0.506], ["N", 0.0, 0.0, 0.506], ["N", 0.1667, 0.3333, 0.506], ["N", 0.3333, 0.6667, 0.506], ["N", 0.3333, 0.1667, 0.506], ["N", 0.5, 0.5, 0.506], ["N", 0.6667, 0.8333, 0.506], ["N", 0.5, 0.0, 0.506], ["N", 0.6667, 0.3333, 0.506], ["N", 0.8333, 0.6667, 0.506], ["N", 0.8333, 0.1667, 0.506], ["Ga", 0.0, 0.5, 0.4661], ["Ga", 0.1667, 0.8333, 0.4661], ["Ga", 0.0, 0.0, 0.4661], ["Ga", 0.1667, 0.3333, 0.4661], ["Ga", 0.3333, 0.6667, 0.4661], ["Ga", 0.3333, 0.1667, 0.4661], ["Ga", 0.5, 0.5, 0.4661], ["Ga", 0.6667, 0.8333, 0.4661], ["Ga", 0.5, 0.0, 0.4661], ["Ga", 0.6667, 0.3333, 0.4661], ["Ga", 0.8333, 0.6667, 0.4661], ["Ga", 0.8333, 0.1667, 0.4661], ["N", 0.1667, 0.6667, 0.4531], ["N", 0.3333, 1.0, 0.4531], ["N", 0.1667, 0.1667, 0.4531], ["N", 0.3333, 0.5, 0.4531], ["N", 0.5, 0.8333, 0.4531], ["N", 0.5, 0.3333, 0.4531], ["N", 0.6667, 0.6667, 0.4531], ["N", 0.8333, 1.0, 0.4531], ["N", 0.6667, 0.1667, 0.4531], ["N", 0.8333, 0.5, 0.4531], ["N", 0.0, 0.8333, 0.4531], ["N", 1.0, 0.3333, 0.4531], ["Ga", 0.1667, 0.6667, 0.4132], ["Ga", 0.3333, 1.0, 0.4132], ["Ga", 0.1667, 0.1667, 0.4132], ["Ga", 0.3333, 0.5, 0.4132], ["Ga", 0.5, 0.8333, 0.4132], ["Ga", 0.5, 0.3333, 0.4132], ["Ga", 0.6667, 0.6667, 0.4132], ["Ga", 0.8333, 1.0, 0.4132], ["Ga", 0.6667, 0.1667, 0.4132], ["Ga", 0.8333, 0.5, 0.4132], ["Ga", 0.0, 0.8333, 0.4132], ["Ga", 1.0, 0.3333, 0.4132], ["N", 0.0, 0.5, 0.4001], ["N", 0.1667, 0.8333, 0.4001], ["N", 0.0, 0.0, 0.4001], ["N", 0.1667, 0.3333, 0.4001], ["N", 0.3333, 0.6667, 0.4001], ["N", 0.3333, 0.1667, 0.4001], ["N", 0.5, 0.5, 0.4001], ["N", 0.6667, 0.8333, 0.4001], ["N", 0.5, 0.0, 0.4001], ["N", 0.6667, 0.3333, 0.4001], ["N", 0.8333, 0.6667, 0.4001], ["N", 0.8333, 0.1667, 0.4001], ["Ga", 0.0, 0.5, 0.3602], ["Ga", 0.1667, 0.8333, 0.3602], ["Ga", 0.0, 0.0, 0.3602], ["Ga", 0.1667, 0.3333, 0.3602], ["Ga", 0.3333, 0.6667, 0.3602], ["Ga", 0.3333, 0.1667, 0.3602], ["Ga", 0.5, 0.5, 0.3602], ["Ga", 0.6667, 0.8333, 0.3602], ["Ga", 0.5, 0.0, 0.3602], ["Ga", 0.6667, 0.3333, 0.3602], ["Ga", 0.8333, 0.6667, 0.3602], ["Ga", 0.8333, 0.1667, 0.3602], ["N", 0.1667, 0.6667, 0.3472], ["N", 0.3333, 1.0, 0.3472], ["N", 0.1667, 0.1667, 0.3472], ["N", 0.3333, 0.5, 0.3472], ["N", 0.5, 0.8333, 0.3472], ["N", 0.5, 0.3333, 0.3472], ["N", 0.6667, 0.6667, 0.3472], ["N", 0.8333, 1.0, 0.3472], ["N", 0.6667, 0.1667, 0.3472], ["N", 0.8333, 0.5, 0.3472], ["N", 0.0, 0.8333, 0.3472], ["N", 1.0, 0.3333, 0.3472], ["H", 0.3333, 1.0, 0.3264], ["H", 0.1667, 0.1667, 0.3264], ["H", 0.3333, 0.5, 0.3264], ["H", 0.5, 0.8333, 0.3264], ["H", 0.6667, 0.6667, 0.3264], ["H", 0.6667, 0.1667, 0.3264], ["H", 0.8333, 0.5, 0.3264], ["H", 0.0, 0.8333, 0.3264], ["H", 1.0, 0.3333, 0.3264], ["Ga", 0.9991, 0.4991, 0.9999], ["Ga", 0.1671, 0.836, 0.9992], ["Ga", 0.9998, 0.0059, 0.0002], ["Ga", 0.1669, 0.3338, 0.0011], ["Ga", 0.3344, 0.668, 0.9995], ["Ga", 0.3305, 0.1642, 1.0], ["Ga", 0.4961, 0.5022, 0.0023], ["Ga", 0.6759, 0.8346, 0.9973], ["Ga", 0.5015, 0.0009, 0.9939], ["Ga", 0.6652, 0.3338, 0.0005], ["Ga", 0.8311, 0.6664, 0.0071], ["Ga", 0.8307, 0.1659, 0.0017], ["N", 0.1664, 0.6687, 0.0127], ["N", 0.3352, 0.9991, 0.0116], ["N", 0.1685, 0.1674, 0.014], ["N", 0.3303, 0.5023, 0.0139], ["N", 0.5049, 0.8354, 0.0105], ["N", 0.4981, 0.3334, 0.0133], ["N", 0.6647, 0.6656, 0.0143], ["N", 0.8328, 0.0005, 0.0139], ["N", 0.6626, 0.1661, 0.0122], ["N", 0.8327, 0.4994, 0.0135], ["N", 0.9994, 0.8358, 0.0124], ["N", 0.9986, 0.3347, 0.0137], ["Ga", 0.1672, 0.6671, 0.0525], ["Ga", 0.3351, 0.0001, 0.0519], ["Ga", 0.1675, 0.167, 0.0532], ["Ga", 0.3323, 0.5006, 0.0534], ["Ga", 0.5013, 0.8347, 0.0512], ["Ga", 0.4994, 0.3328, 0.053], ["Ga", 0.6649, 0.6673, 0.054], ["Ga", 0.8328, 0.9995, 0.0531], ["Ga", 0.6649, 0.1652, 0.0523], ["Ga", 0.8334, 0.4981, 0.0539], ["Ga", 0.0023, 0.8358, 0.0534], ["Ga", 0.9999, 0.3334, 0.0532], ["N", 0.0, 0.5, 0.066], ["N", 0.1667, 0.8333, 0.066], ["N", 0.0, 0.0, 0.066], ["N", 0.1667, 0.3333, 0.066], ["N", 0.3333, 0.6667, 0.066], ["N", 0.3333, 0.1667, 0.066], ["N", 0.5, 0.5, 0.066], ["N", 0.6667, 0.8333, 0.066], ["N", 0.5, 0.0, 0.066], ["N", 0.6667, 0.3333, 0.066], ["N", 0.8333, 0.6667, 0.066], ["N", 0.8333, 0.1667, 0.066], ["Ga", 0.0, 0.5, 0.1059], ["Ga", 0.1667, 0.8333, 0.1059], ["Ga", 0.0, 0.0, 0.1059], ["Ga", 0.1667, 0.3333, 0.1059], ["Ga", 0.3333, 0.6667, 0.1059], ["Ga", 0.3333, 0.1667, 0.1059], ["Ga", 0.5, 0.5, 0.1059], ["Ga", 0.6667, 0.8333, 0.1059], ["Ga", 0.5, 0.0, 0.1059], ["Ga", 0.6667, 0.3333, 0.1059], ["Ga", 0.8333, 0.6667, 0.1059], ["Ga", 0.8333, 0.1667, 0.1059], ["N", 0.1667, 0.6667, 0.119], ["N", 0.3333, 1.0, 0.119], ["N", 0.1667, 0.1667, 0.119], ["N", 0.3333, 0.5, 0.119], ["N", 0.5, 0.8333, 0.119], ["N", 0.5, 0.3333, 0.119], ["N", 0.6667, 0.6667, 0.119], ["N", 0.8333, 1.0, 0.119], ["N", 0.6667, 0.1667, 0.119], ["N", 0.8333, 0.5, 0.119], ["N", 0.0, 0.8333, 0.119], ["N", 1.0, 0.3333, 0.119], ["Ga", 0.1667, 0.6667, 0.1589], ["Ga", 0.3333, 1.0, 0.1589], ["Ga", 0.1667, 0.1667, 0.1589], ["Ga", 0.3333, 0.5, 0.1589], ["Ga", 0.5, 0.8333, 0.1589], ["Ga", 0.5, 0.3333, 0.1589], ["Ga", 0.6667, 0.6667, 0.1589], ["Ga", 0.8333, 1.0, 0.1589], ["Ga", 0.6667, 0.1667, 0.1589], ["Ga", 0.8333, 0.5, 0.1589], ["Ga", 0.0, 0.8333, 0.1589], ["Ga", 1.0, 0.3333, 0.1589], ["N", 0.0, 0.5, 0.1719], ["N", 0.1667, 0.8333, 0.1719], ["N", 0.0, 0.0, 0.1719], ["N", 0.1667, 0.3333, 0.1719], ["N", 0.3333, 0.6667, 0.1719], ["N", 0.3333, 0.1667, 0.1719], ["N", 0.5, 0.5, 0.1719], ["N", 0.6667, 0.8333, 0.1719], ["N", 0.5, 0.0, 0.1719], ["N", 0.6667, 0.3333, 0.1719], ["N", 0.8333, 0.6667, 0.1719], ["N", 0.8333, 0.1667, 0.1719], ["Ga", 0.0, 0.5, 0.2118], ["Ga", 0.1667, 0.8333, 0.2118], ["Ga", 0.0, 0.0, 0.2118], ["Ga", 0.1667, 0.3333, 0.2118], ["Ga", 0.3333, 0.6667, 0.2118], ["Ga", 0.3333, 0.1667, 0.2118], ["Ga", 0.5, 0.5, 0.2118], ["Ga", 0.6667, 0.8333, 0.2118], ["Ga", 0.5, 0.0, 0.2118], ["Ga", 0.6667, 0.3333, 0.2118], ["Ga", 0.8333, 0.6667, 0.2118], ["Ga", 0.8333, 0.1667, 0.2118], ["N", 0.1667, 0.6667, 0.2249], ["N", 0.3333, 1.0, 0.2249], ["N", 0.1667, 0.1667, 0.2249], ["N", 0.3333, 0.5, 0.2249], ["N", 0.5, 0.8333, 0.2249], ["N", 0.5, 0.3333, 0.2249], ["N", 0.6667, 0.6667, 0.2249], ["N", 0.8333, 1.0, 0.2249], ["N", 0.6667, 0.1667, 0.2249], ["N", 0.8333, 0.5, 0.2249], ["N", 0.0, 0.8333, 0.2249], ["N", 1.0, 0.3333, 0.2249], ["H", 0.3333, 1.0, 0.2457], ["H", 0.1667, 0.1667, 0.2457], ["H", 0.3333, 0.5, 0.2457], ["H", 0.5, 0.8333, 0.2457], ["H", 0.6667, 0.6667, 0.2457], ["H", 0.6667, 0.1667, 0.2457], ["H", 0.8333, 0.5, 0.2457], ["H", 0.0, 0.8333, 0.2457], ["H", 1.0, 0.3333, 0.2457], ["O", 0.0128, 0.5011, 0.6079], ["O", 0.6442, 0.8412, 0.6105], ["Ti", 0.1225, 0.0371, 0.8603], ["Sr", 0.4342, 0.2794, 0.7079], ["O", 0.9024, 0.2287, 0.8102], ["Ti", 0.3322, 0.689, 0.8698], ["O", 0.7138, 0.815, 0.9624], ["O", 0.5002, 0.7726, 0.777], ["Sr", 0.651, 0.7425, 0.858], ["O", 0.2346, 0.315, 0.6868], ["O", 0.3507, 0.1784, 0.9621], ["O", 0.0377, 0.8971, 0.8333], ["Sr", 0.9802, 0.5068, 0.8847], ["O", 0.7335, 0.4111, 0.8877], ["Sr", 0.5268, 0.1737, 0.639], ["O", 0.1716, 0.0845, 0.7695], ["Sr", 0.258, 0.9923, 0.804], ["O", 0.9965, 0.1055, 0.8565], ["Ti", 0.1553, 0.666, 0.9491], ["O", 0.5536, 0.3672, 0.7528], ["Ti", 0.7793, 0.5244, 0.6844], ["O", 0.5625, 0.9804, 0.6575], ["O", 0.2457, 0.5003, 0.7969], ["O", 0.275, 0.7881, 0.7946], ["O", 0.2919, 0.1475, 0.8445], ["O", 0.313, 0.6594, 0.9613], ["O", 0.5099, 0.0038, 0.9567], ["Sr", 0.122, 0.658, 0.6475], ["O", 0.0699, 0.4195, 0.6555], ["O", 0.199, 0.2948, 0.8868], ["O", 0.1755, 0.5358, 0.8611], ["O", 0.3438, 0.1819, 0.6124], ["Ti", 0.9724, 0.8096, 0.6266], ["O", 0.3444, 0.6832, 0.6114], ["Ti", 0.0511, 0.968, 0.747], ["Sr", 0.7814, 0.8563, 0.6933], ["Sr", 0.2924, 0.4573, 0.9251], ["O", 0.9662, 0.5634, 0.6954], ["O", 0.1521, 0.3212, 0.964], ["O", 0.1702, 0.0737, 0.7122], ["Sr", 0.5586, 0.2619, 0.8431], ["O", 0.651, 0.0821, 0.8406], ["Ti", 0.1974, 0.9476, 0.6907], ["O", 0.4317, 0.7005, 0.8377], ["O", 0.5423, 0.1265, 0.8941], ["O", 0.4196, 0.7071, 0.6628], ["Sr", 0.1596, 0.139, 0.643], ["Sr", 0.7123, 0.6036, 0.7633], ["O", 0.5388, 0.4683, 0.8589], ["Sr", 0.7267, 0.2362, 0.9282], ["Ti", 0.6815, 0.5243, 0.6261], ["Ti", 0.5562, 0.0021, 0.8733], ["O", 0.8973, 0.5491, 0.7569], ["O", 0.4654, 0.0922, 0.7348], ["Sr", 0.317, 0.9985, 0.9213], ["Sr", 0.5461, 0.8217, 0.9343], ["O", 0.4264, 0.6508, 0.8947], ["O", 0.9955, 0.5208, 0.9627], ["Sr", 0.9077, 0.8534, 0.9283], ["Ti", 0.0059, 0.3474, 0.6226], ["O", 0.5114, 0.1468, 0.7957], ["Sr", 0.1763, 0.4966, 0.6993], ["Ti", 0.8501, 0.1335, 0.8397], ["O", 0.1127, 0.8028, 0.61], ["Ti", 0.5689, 0.2173, 0.761], ["Ti", 0.9912, 0.1811, 0.9479], ["Sr", 0.6624, 0.019, 0.7901], ["O", 0.9413, 0.0763, 0.915], ["O", 0.5918, 0.4743, 0.6589], ["O", 0.3661, 0.8722, 0.8726], ["Ti", 0.5022, 0.8449, 0.6257], ["O", 0.9488, 0.093, 0.6765], ["O", 0.5762, 0.888, 0.7109], ["O", 0.8587, 0.6275, 0.65], ["O", 0.1553, 0.6078, 0.7392], ["Ti", 0.0155, 0.2212, 0.89], ["O", 0.8937, 0.2592, 0.8691], ["Sr", 0.3588, 0.8425, 0.7463], ["O", 0.729, 0.6681, 0.8993], ["O", 0.9288, 0.0107, 0.729], ["O", 0.8443, 0.1951, 0.6113], ["O", 0.6509, 0.9353, 0.8899], ["O", 0.7561, 0.6302, 0.7093], ["O", 0.7371, 0.2189, 0.7576], ["O", 0.4809, 0.369, 0.9165], ["O", 0.5344, 0.526, 0.6081], ["O", 0.2795, 0.8248, 0.692], ["O", 0.0153, 0.2907, 0.7221], ["O", 0.6831, 0.3372, 0.6897], ["Ti", 0.0158, 0.6399, 0.7307], ["O", 0.4799, 0.9766, 0.6079], ["Sr", 0.7568, 0.1806, 0.71], ["Ti", 0.4597, 0.8587, 0.6835], ["O", 0.8168, 0.6885, 0.6051], ["O", 0.3365, 0.0861, 0.6731], ["O", 0.8381, 0.1666, 0.9641], ["O", 0.4752, 0.4894, 0.9649], ["O", 0.6588, 0.356, 0.9628], ["Ti", 0.4952, 0.3476, 0.9521], ["Sr", 0.009, 0.3948, 0.771], ["Sr", 0.3638, 0.4853, 0.6409], ["O", 0.0105, 0.0362, 0.9637], ["O", 0.6796, 0.375, 0.61], ["O", 0.7922, 0.9444, 0.8226], ["O", 0.1693, 0.68, 0.9136], ["O", 0.1031, 0.8371, 0.7307], ["O", 0.1176, 0.9628, 0.8925], ["Sr", 0.2867, 0.3973, 0.841], ["O", 0.1564, 0.3285, 0.6103], ["O", 0.9889, 0.9677, 0.6114], ["Ti", 0.6242, 0.4859, 0.8912], ["O", 0.0139, 0.3313, 0.9194], ["Ti", 0.8823, 0.8494, 0.8104], ["Ti", 0.3573, 0.6851, 0.8011], ["Ti", 0.0625, 0.1732, 0.7043], ["O", 0.0632, 0.8832, 0.663], ["O", 0.9141, 0.8465, 0.7735], ["O", 0.1579, 0.8273, 0.961], ["O", 0.7524, 0.6785, 0.8154]]}, "structure_after_r2scan": {"lattice_angstrom": [[9.567, 5.524, 0.0], [-9.567, 5.524, 0.0], [0.0, 0.0, 49.048]], "sites_fractional": [["Ga", 0.0015, 0.5022, 0.5713], ["Ga", 0.1639, 0.832, 0.5729], ["Ga", 0.9997, 0.9985, 0.5736], ["Ga", 0.1674, 0.3314, 0.5717], ["Ga", 0.3343, 0.6681, 0.5724], ["Ga", 0.3354, 0.17, 0.5763], ["Ga", 0.5045, 0.5022, 0.5701], ["Ga", 0.6651, 0.8331, 0.5726], ["Ga", 0.4965, 0.9981, 0.571], ["Ga", 0.668, 0.3373, 0.5724], ["Ga", 0.8328, 0.6712, 0.5681], ["Ga", 0.8327, 0.1672, 0.5739], ["N", 0.1684, 0.6691, 0.5592], ["N", 0.3294, 0.0005, 0.5602], ["N", 0.1666, 0.1644, 0.5603], ["N", 0.3338, 0.5001, 0.5595], ["N", 0.5001, 0.8335, 0.5582], ["N", 0.5001, 0.3322, 0.5589], ["N", 0.6663, 0.6716, 0.5572], ["N", 0.8339, 0.0009, 0.5606], ["N", 0.6667, 0.1684, 0.5602], ["N", 0.835, 0.5024, 0.5586], ["N", 0.0025, 0.8368, 0.5582], ["N", 0.0002, 0.3331, 0.559], ["Ga", 0.1673, 0.6676, 0.5193], ["Ga", 0.3322, 0.0006, 0.52], ["Ga", 0.1671, 0.1659, 0.5201], ["Ga", 0.3331, 0.5001, 0.5193], ["Ga", 0.5002, 0.8331, 0.519], ["Ga", 0.4994, 0.332, 0.5194], ["Ga", 0.6661, 0.6679, 0.5182], ["Ga", 0.8337, 0.0002, 0.52], ["Ga", 0.6671, 0.1671, 0.5197], ["Ga", 0.8334, 0.4996, 0.5188], ["Ga", 0.0015, 0.835, 0.5188], ["Ga", 0.9999, 0.3328, 0.5194], ["N", 0.0, 0.5, 0.506], ["N", 0.1667, 0.8333, 0.506], ["N", 0.0, 0.0, 0.506], ["N", 0.1667, 0.3333, 0.506], ["N", 0.3333, 0.6667, 0.506], ["N", 0.3333, 0.1667, 0.506], ["N", 0.5, 0.5, 0.506], ["N", 0.6667, 0.8333, 0.506], ["N", 0.5, 0.0, 0.506], ["N", 0.6667, 0.3333, 0.506], ["N", 0.8333, 0.6667, 0.506], ["N", 0.8333, 0.1667, 0.506], ["Ga", 0.0, 0.5, 0.4661], ["Ga", 0.1667, 0.8333, 0.4661], ["Ga", 0.0, 0.0, 0.4661], ["Ga", 0.1667, 0.3333, 0.4661], ["Ga", 0.3333, 0.6667, 0.4661], ["Ga", 0.3333, 0.1667, 0.4661], ["Ga", 0.5, 0.5, 0.4661], ["Ga", 0.6667, 0.8333, 0.4661], ["Ga", 0.5, 0.0, 0.4661], ["Ga", 0.6667, 0.3333, 0.4661], ["Ga", 0.8333, 0.6667, 0.4661], ["Ga", 0.8333, 0.1667, 0.4661], ["N", 0.1667, 0.6667, 0.4531], ["N", 0.3333, 1.0, 0.4531], ["N", 0.1667, 0.1667, 0.4531], ["N", 0.3333, 0.5, 0.4531], ["N", 0.5, 0.8333, 0.4531], ["N", 0.5, 0.3333, 0.4531], ["N", 0.6667, 0.6667, 0.4531], ["N", 0.8333, 1.0, 0.4531], ["N", 0.6667, 0.1667, 0.4531], ["N", 0.8333, 0.5, 0.4531], ["N", 0.0, 0.8333, 0.4531], ["N", 1.0, 0.3333, 0.4531], ["Ga", 0.1667, 0.6667, 0.4132], ["Ga", 0.3333, 1.0, 0.4132], ["Ga", 0.1667, 0.1667, 0.4132], ["Ga", 0.3333, 0.5, 0.4132], ["Ga", 0.5, 0.8333, 0.4132], ["Ga", 0.5, 0.3333, 0.4132], ["Ga", 0.6667, 0.6667, 0.4132], ["Ga", 0.8333, 1.0, 0.4132], ["Ga", 0.6667, 0.1667, 0.4132], ["Ga", 0.8333, 0.5, 0.4132], ["Ga", 0.0, 0.8333, 0.4132], ["Ga", 1.0, 0.3333, 0.4132], ["N", 0.0, 0.5, 0.4001], ["N", 0.1667, 0.8333, 0.4001], ["N", 0.0, 0.0, 0.4001], ["N", 0.1667, 0.3333, 0.4001], ["N", 0.3333, 0.6667, 0.4001], ["N", 0.3333, 0.1667, 0.4001], ["N", 0.5, 0.5, 0.4001], ["N", 0.6667, 0.8333, 0.4001], ["N", 0.5, 0.0, 0.4001], ["N", 0.6667, 0.3333, 0.4001], ["N", 0.8333, 0.6667, 0.4001], ["N", 0.8333, 0.1667, 0.4001], ["Ga", 0.0, 0.5, 0.3602], ["Ga", 0.1667, 0.8333, 0.3602], ["Ga", 0.0, 0.0, 0.3602], ["Ga", 0.1667, 0.3333, 0.3602], ["Ga", 0.3333, 0.6667, 0.3602], ["Ga", 0.3333, 0.1667, 0.3602], ["Ga", 0.5, 0.5, 0.3602], ["Ga", 0.6667, 0.8333, 0.3602], ["Ga", 0.5, 0.0, 0.3602], ["Ga", 0.6667, 0.3333, 0.3602], ["Ga", 0.8333, 0.6667, 0.3602], ["Ga", 0.8333, 0.1667, 0.3602], ["N", 0.1667, 0.6667, 0.3472], ["N", 0.3333, 1.0, 0.3472], ["N", 0.1667, 0.1667, 0.3472], ["N", 0.3333, 0.5, 0.3472], ["N", 0.5, 0.8333, 0.3472], ["N", 0.5, 0.3333, 0.3472], ["N", 0.6667, 0.6667, 0.3472], ["N", 0.8333, 1.0, 0.3472], ["N", 0.6667, 0.1667, 0.3472], ["N", 0.8333, 0.5, 0.3472], ["N", 0.0, 0.8333, 0.3472], ["N", 1.0, 0.3333, 0.3472], ["H", 0.3333, 1.0, 0.3264], ["H", 0.1667, 0.1667, 0.3264], ["H", 0.3333, 0.5, 0.3264], ["H", 0.5, 0.8333, 0.3264], ["H", 0.6667, 0.6667, 0.3264], ["H", 0.6667, 0.1667, 0.3264], ["H", 0.8333, 0.5, 0.3264], ["H", 0.0, 0.8333, 0.3264], ["H", 1.0, 0.3333, 0.3264], ["Ga", 0.9989, 0.4984, 0.0002], ["Ga", 0.168, 0.8364, 0.9996], ["Ga", 0.0, 0.0044, 0.9992], ["Ga", 0.1662, 0.332, 0.0003], ["Ga", 0.3347, 0.6688, 0.9989], ["Ga", 0.3313, 0.1639, 0.0003], ["Ga", 0.4966, 0.5012, 0.0004], ["Ga", 0.6747, 0.8338, 0.9962], ["Ga", 0.5021, 0.0009, 0.9953], ["Ga", 0.6669, 0.3334, 0.0014], ["Ga", 0.8317, 0.6663, 0.0066], ["Ga", 0.8325, 0.1647, 0.0004], ["N", 0.1668, 0.6682, 0.0128], ["N", 0.3356, 0.9995, 0.0123], ["N", 0.168, 0.1664, 0.0136], ["N", 0.3312, 0.5014, 0.0129], ["N", 0.5049, 0.8344, 0.0108], ["N", 0.4988, 0.334, 0.0133], ["N", 0.6642, 0.6647, 0.0134], ["N", 0.8331, 0.9991, 0.0132], ["N", 0.6662, 0.1662, 0.0125], ["N", 0.8338, 0.5002, 0.0139], ["N", 0.9998, 0.8355, 0.0125], ["N", 0.9993, 0.3333, 0.0133], ["Ga", 0.1674, 0.6671, 0.0525], ["Ga", 0.335, 0.0002, 0.0522], ["Ga", 0.1671, 0.1668, 0.0529], ["Ga", 0.3325, 0.5005, 0.0527], ["Ga", 0.5013, 0.8343, 0.0511], ["Ga", 0.4993, 0.3333, 0.0529], ["Ga", 0.6644, 0.6671, 0.0534], ["Ga", 0.8327, 0.9994, 0.0525], ["Ga", 0.6658, 0.1651, 0.0523], ["Ga", 0.8336, 0.4986, 0.0539], ["Ga", 0.0021, 0.8359, 0.0532], ["Ga", 0.9998, 0.3329, 0.0528], ["N", 0.0, 0.5, 0.066], ["N", 0.1667, 0.8333, 0.066], ["N", 0.0, 0.0, 0.066], ["N", 0.1667, 0.3333, 0.066], ["N", 0.3333, 0.6667, 0.066], ["N", 0.3333, 0.1667, 0.066], ["N", 0.5, 0.5, 0.066], ["N", 0.6667, 0.8333, 0.066], ["N", 0.5, 0.0, 0.066], ["N", 0.6667, 0.3333, 0.066], ["N", 0.8333, 0.6667, 0.066], ["N", 0.8333, 0.1667, 0.066], ["Ga", 0.0, 0.5, 0.1059], ["Ga", 0.1667, 0.8333, 0.1059], ["Ga", 0.0, 0.0, 0.1059], ["Ga", 0.1667, 0.3333, 0.1059], ["Ga", 0.3333, 0.6667, 0.1059], ["Ga", 0.3333, 0.1667, 0.1059], ["Ga", 0.5, 0.5, 0.1059], ["Ga", 0.6667, 0.8333, 0.1059], ["Ga", 0.5, 0.0, 0.1059], ["Ga", 0.6667, 0.3333, 0.1059], ["Ga", 0.8333, 0.6667, 0.1059], ["Ga", 0.8333, 0.1667, 0.1059], ["N", 0.1667, 0.6667, 0.119], ["N", 0.3333, 1.0, 0.119], ["N", 0.1667, 0.1667, 0.119], ["N", 0.3333, 0.5, 0.119], ["N", 0.5, 0.8333, 0.119], ["N", 0.5, 0.3333, 0.119], ["N", 0.6667, 0.6667, 0.119], ["N", 0.8333, 1.0, 0.119], ["N", 0.6667, 0.1667, 0.119], ["N", 0.8333, 0.5, 0.119], ["N", 0.0, 0.8333, 0.119], ["N", 1.0, 0.3333, 0.119], ["Ga", 0.1667, 0.6667, 0.1589], ["Ga", 0.3333, 1.0, 0.1589], ["Ga", 0.1667, 0.1667, 0.1589], ["Ga", 0.3333, 0.5, 0.1589], ["Ga", 0.5, 0.8333, 0.1589], ["Ga", 0.5, 0.3333, 0.1589], ["Ga", 0.6667, 0.6667, 0.1589], ["Ga", 0.8333, 1.0, 0.1589], ["Ga", 0.6667, 0.1667, 0.1589], ["Ga", 0.8333, 0.5, 0.1589], ["Ga", 0.0, 0.8333, 0.1589], ["Ga", 1.0, 0.3333, 0.1589], ["N", 0.0, 0.5, 0.1719], ["N", 0.1667, 0.8333, 0.1719], ["N", 0.0, 0.0, 0.1719], ["N", 0.1667, 0.3333, 0.1719], ["N", 0.3333, 0.6667, 0.1719], ["N", 0.3333, 0.1667, 0.1719], ["N", 0.5, 0.5, 0.1719], ["N", 0.6667, 0.8333, 0.1719], ["N", 0.5, 0.0, 0.1719], ["N", 0.6667, 0.3333, 0.1719], ["N", 0.8333, 0.6667, 0.1719], ["N", 0.8333, 0.1667, 0.1719], ["Ga", 0.0, 0.5, 0.2118], ["Ga", 0.1667, 0.8333, 0.2118], ["Ga", 0.0, 0.0, 0.2118], ["Ga", 0.1667, 0.3333, 0.2118], ["Ga", 0.3333, 0.6667, 0.2118], ["Ga", 0.3333, 0.1667, 0.2118], ["Ga", 0.5, 0.5, 0.2118], ["Ga", 0.6667, 0.8333, 0.2118], ["Ga", 0.5, 0.0, 0.2118], ["Ga", 0.6667, 0.3333, 0.2118], ["Ga", 0.8333, 0.6667, 0.2118], ["Ga", 0.8333, 0.1667, 0.2118], ["N", 0.1667, 0.6667, 0.2249], ["N", 0.3333, 1.0, 0.2249], ["N", 0.1667, 0.1667, 0.2249], ["N", 0.3333, 0.5, 0.2249], ["N", 0.5, 0.8333, 0.2249], ["N", 0.5, 0.3333, 0.2249], ["N", 0.6667, 0.6667, 0.2249], ["N", 0.8333, 1.0, 0.2249], ["N", 0.6667, 0.1667, 0.2249], ["N", 0.8333, 0.5, 0.2249], ["N", 0.0, 0.8333, 0.2249], ["N", 1.0, 0.3333, 0.2249], ["H", 0.3333, 1.0, 0.2457], ["H", 0.1667, 0.1667, 0.2457], ["H", 0.3333, 0.5, 0.2457], ["H", 0.5, 0.8333, 0.2457], ["H", 0.6667, 0.6667, 0.2457], ["H", 0.6667, 0.1667, 0.2457], ["H", 0.8333, 0.5, 0.2457], ["H", 0.0, 0.8333, 0.2457], ["H", 1.0, 0.3333, 0.2457], ["O", 0.0167, 0.4953, 0.6087], ["O", 0.6414, 0.837, 0.6103], ["Ti", 0.1425, 0.0068, 0.8605], ["Sr", 0.4384, 0.2597, 0.7113], ["O", 0.9405, 0.2092, 0.8034], ["Ti", 0.3634, 0.6789, 0.8618], ["O", 0.7044, 0.8125, 0.9608], ["O", 0.5487, 0.7416, 0.775], ["Sr", 0.6982, 0.7089, 0.8521], ["O", 0.246, 0.2995, 0.6884], ["O", 0.3534, 0.1761, 0.9626], ["O", 0.0616, 0.8623, 0.8352], ["Sr", 0.9984, 0.4974, 0.8815], ["O", 0.7415, 0.3584, 0.8836], ["Sr", 0.5255, 0.1696, 0.6408], ["O", 0.1325, 0.9748, 0.7818], ["Sr", 0.2877, 0.9045, 0.8148], ["O", 0.0492, 0.1077, 0.8548], ["Ti", 0.1495, 0.665, 0.9496], ["O", 0.5678, 0.3274, 0.7546], ["Ti", 0.7666, 0.5141, 0.6831], ["O", 0.5599, 0.9696, 0.6581], ["O", 0.3039, 0.4548, 0.7924], ["O", 0.2916, 0.7064, 0.7929], ["O", 0.3197, 0.1094, 0.8477], ["O", 0.313, 0.6632, 0.961], ["O", 0.511, 0.0084, 0.9586], ["Sr", 0.1137, 0.6456, 0.65], ["O", 0.0713, 0.4053, 0.6574], ["O", 0.2342, 0.322, 0.887], ["O", 0.1906, 0.5683, 0.8527], ["O", 0.3442, 0.1833, 0.613], ["Ti", 0.9774, 0.81, 0.6277], ["O", 0.3472, 0.6793, 0.6101], ["Ti", 0.0504, 0.9407, 0.7495], ["Sr", 0.784, 0.8523, 0.7027], ["Sr", 0.2935, 0.4716, 0.9267], ["O", 0.9468, 0.5283, 0.6954], ["O", 0.153, 0.3149, 0.9632], ["O", 0.1786, 0.0653, 0.7179], ["Sr", 0.5812, 0.2221, 0.8379], ["O", 0.712, 0.0872, 0.8426], ["Ti", 0.1963, 0.9397, 0.6925], ["O", 0.4618, 0.6322, 0.8359], ["O", 0.5621, 0.041, 0.9005], ["O", 0.4002, 0.6972, 0.6611], ["Sr", 0.1618, 0.1371, 0.6457], ["Sr", 0.7174, 0.5682, 0.7648], ["O", 0.5622, 0.4293, 0.8552], ["Sr", 0.7295, 0.2336, 0.9291], ["Ti", 0.6893, 0.5232, 0.6253], ["Ti", 0.6028, 0.9716, 0.8708], ["O", 0.9178, 0.5269, 0.7557], ["O", 0.4357, 0.0513, 0.7344], ["Sr", 0.3282, 0.0035, 0.9247], ["Sr", 0.5485, 0.8394, 0.9317], ["O", 0.4081, 0.6619, 0.896], ["O", 0.9925, 0.514, 0.9631], ["Sr", 0.9008, 0.8419, 0.9255], ["Ti", 0.0103, 0.3422, 0.6236], ["O", 0.5035, 0.0877, 0.7944], ["Sr", 0.2243, 0.4985, 0.6989], ["Ti", 0.8975, 0.127, 0.8349], ["O", 0.1153, 0.7992, 0.6108], ["Ti", 0.5609, 0.162, 0.7602], ["Ti", 0.9965, 0.1743, 0.9458], ["Sr", 0.771, 0.9895, 0.7742], ["O", 0.962, 0.075, 0.9127], ["O", 0.5974, 0.4822, 0.6576], ["O", 0.428, 0.8675, 0.8537], ["Ti", 0.4992, 0.8404, 0.6258], ["O", 0.9513, 0.0908, 0.6834], ["O", 0.5486, 0.8293, 0.7105], ["O", 0.864, 0.6207, 0.6499], ["O", 0.18, 0.6114, 0.7355], ["Ti", 0.0498, 0.2245, 0.8877], ["O", 0.9616, 0.274, 0.8611], ["Sr", 0.3948, 0.823, 0.7497], ["O", 0.7525, 0.6234, 0.8956], ["O", 0.9493, 0.0287, 0.7367], ["O", 0.8511, 0.1903, 0.6114], ["O", 0.6811, 0.878, 0.8829], ["O", 0.7385, 0.6079, 0.7094], ["O", 0.7194, 0.1562, 0.7508], ["O", 0.5075, 0.3245, 0.9154], ["O", 0.5428, 0.5233, 0.6066], ["O", 0.2688, 0.8145, 0.6903], ["O", 0.0572, 0.3089, 0.7256], ["O", 0.6699, 0.3249, 0.686], ["Ti", 0.0249, 0.621, 0.7285], ["O", 0.4809, 0.9757, 0.6083], ["Sr", 0.8248, 0.2545, 0.7074], ["Ti", 0.4512, 0.8464, 0.6836], ["O", 0.8227, 0.69, 0.6053], ["O", 0.3307, 0.0807, 0.6743], ["O", 0.8437, 0.1618, 0.9627], ["O", 0.4804, 0.4847, 0.9626], ["O", 0.6635, 0.3522, 0.9639], ["Ti", 0.5018, 0.3397, 0.9516], ["Sr", 0.0768, 0.423, 0.774], ["Sr", 0.3742, 0.4859, 0.6385], ["O", 0.0081, 0.0263, 0.9624], ["O", 0.6822, 0.3688, 0.6102], ["O", 0.8496, 0.9351, 0.8194], ["O", 0.1512, 0.6744, 0.9147], ["O", 0.0699, 0.8094, 0.7268], ["O", 0.1289, 0.9478, 0.8945], ["Sr", 0.3143, 0.3534, 0.8396], ["O", 0.1608, 0.3281, 0.6102], ["O", 0.9966, 0.9682, 0.6118], ["Ti", 0.6403, 0.4424, 0.8881], ["O", 0.0212, 0.3242, 0.9167], ["Ti", 0.9366, 0.8424, 0.8057], ["Ti", 0.4073, 0.6381, 0.7987], ["Ti", 0.0788, 0.1718, 0.7092], ["O", 0.0627, 0.8817, 0.664], ["O", 0.8777, 0.8211, 0.767], ["O", 0.1587, 0.8289, 0.9618], ["O", 0.8101, 0.6676, 0.8118]]}, "definitions": "The barrier for holes is the channel's valence edge less the insulator's, and that for electrons is the insulator's conduction edge less the channel's. By our own rule, the glass's valence edge passes over one filled level for every 20 anions, which in oxides usually puts it 0.2 to 0.7 eV under the highest, and with nitrogen can put it further. Its conduction edge passes over up to as many empty levels that are spread over fewer than ten atoms.", "run_times": ["r²SCAN and HSE06 on the channel's crystal (4 atoms): 11 s on 16 vCPUs (Intel Xeon).", "melt, quench and vibrations of the glass with PET-MAD, 6 runs (105 atoms): 3,037 to 3,179 s each on 4 vCPUs (AMD EPYC).", "r²SCAN relaxation of the glass in the DFT code, 6 runs (105 atoms): 158 to 1,038 s each on 16 vCPUs (AMD EPYC, Intel Xeon).", "levels of the glass in the DFT code, once with HSE06 and twice with dielectric-dependent PBE0, 6 runs (105 atoms): 430 to 1,844 s each on 16 vCPUs (AMD EPYC, Intel Xeon).", "melt and quench of the insulator on the channel with PET-MAD, 10 runs (287 atoms): 1,172 to 1,411 s each on 16 vCPUs (AMD EPYC).", "r²SCAN relaxation of the stack in the DFT code, 10 runs (377 atoms): 558 to 1,565 s each on 16 vCPUs (Intel Xeon)."]}